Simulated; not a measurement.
{"formula": "Bi25O38", "space_group": "P1", "property": "orbital make-up of the electronic states", "method": {"name": "r²SCAN, with Löwdin's projections of the states", "program": "our DFT code", "known_error": "In our tests on 61 crystals, our DFT code and VASP agreed within 0.05 eV on a centre and 1 point on a share nine times in ten, but another choice of orbitals often changes a share by 10 to 60% of itself, and typically moves a centre by 0.1 eV, or by 0.3 for an early metal's d and 0.7 for a metal's p."}, "notes": ["Our DFT code projects the states on free atoms' orbitals, made orthogonal by Löwdin's method, and our own script averages over energy, so counts and shares are approximate.", "A shell's centre is the mean energy of the middle 80% of its filled states, over all its element's atoms, and its marks are the means around their 10% and 90% points. Its count includes its share of the bonds, so a formally empty shell has one too.", "What a shell has below the lowest energy that is counted, as in the 2s bands of N, O and F, is left out, so its count can be short.", "Energies are from the valence-band top, and states are counted down to −12 eV, or −17 for Bi 6s. A shell may have gaps between its marks, so its centre is a mean and needn't be a level. Weight in a distant band can pull a mark far out, and the centre too.", "The shares of the highest filled and the lowest empty state are means over any states that are degenerate with them. Those within 0.3 eV can differ, since a flatter band nearby can outweigh that state.", "The rest of the states lies in shells that aren't named, such as most elements' outer s, or in no orbital, as between the atoms.", "These states are calculated without spin–orbit coupling, which would split Bi 6p.", "The remaining notes are on the crystal's structure and ground state.", "r²SCAN can choose the wrong magnetic order, or give one to a crystal that really has none."], "caution": "The crystal's structure or ground state is in some doubt; see the notes after the results.", "structure": {"cell": {"a": 8.902, "b": 9.011, "c": 14.571, "alpha": 90.74, "beta": 90.1, "gamma": 109.8}, "sites": [["Bi", "1a", 0, 0, 0], ["Bi", "1a", 0.0061, 0.3304, 0.1839], ["Bi", "1a", 0.0591, 0.9629, 0.2664], ["Bi", "1a", 0.0736, 0.6323, 0.568], ["Bi", "1a", 0.1363, 0.1892, 0.67], ["Bi", "1a", 0.1757, 0.547, 0.8138], ["Bi", "1a", 0.2398, 0.7655, 0.0917], ["Bi", "1a", 0.2858, 0.6655, 0.3359], ["Bi", "1a", 0.3276, 0.051, 0.4777], ["Bi", "1a", 0.3306, 0.3842, 0.0107], ["Bi", "1a", 0.3471, 0.0391, 0.8435], ["Bi", "1a", 0.4051, 0.3031, 0.2663], ["Bi", "1a", 0.4878, 0.8325, 0.6549], ["Bi", "1a", 0.5143, 0.5112, 0.4992], ["Bi", "1a", 0.5447, 0.4557, 0.7516], ["Bi", "1a", 0.5759, 0.7869, 0.9202], ["Bi", "1a", 0.5853, 0.1444, 0.0716], ["Bi", "1a", 0.6352, 0.6966, 0.1583], ["Bi", "1a", 0.6456, 0.0324, 0.3164], ["Bi", "1a", 0.7399, 0.2453, 0.5909], ["Bi", "1a", 0.8064, 0.1997, 0.8385], ["Bi", "1a", 0.8376, 0.5518, 0.3335], ["Bi", "1a", 0.8511, 0.5382, 0.993], ["Bi", "1a", 0.8577, 0.9008, 0.5008], ["Bi", "1a", 0.91, 0.7902, 0.7655], ["O", "1a", 0.0134, 0.8365, 0.5868], ["O", "1a", 0.0238, 0.8535, 0.1022], ["O", "1a", 0.0296, 0.3423, 0.7243], ["O", "1a", 0.0615, 0.0253, 0.7761], ["O", "1a", 0.0683, 0.6394, 0.4125], ["O", "1a", 0.0808, 0.0175, 0.4158], ["O", "1a", 0.0861, 0.5551, 0.0357], ["O", "1a", 0.1232, 0.706, 0.7292], ["O", "1a", 0.1472, 0.6999, 0.2279], ["O", "1a", 0.1484, 0.2354, 0.1075], ["O", "1a", 0.2098, 0.4122, 0.2855], ["O", "1a", 0.26, 0.0832, 0.9689], ["O", "1a", 0.3131, 0.7541, 0.5444], ["O", "1a", 0.338, 0.2766, 0.7883], ["O", "1a", 0.3411, 0.7904, 0.9041], ["O", "1a", 0.3798, 0.9574, 0.3559], ["O", "1a", 0.382, 0.5825, 0.7183], ["O", "1a", 0.3986, 0.6015, 0.0966], ["O", "1a", 0.4517, 0.2781, 0.413], ["O", "1a", 0.5119, 0.3484, 0.0886], ["O", "1a", 0.5258, 0.3595, 0.603], ["O", "1a", 0.5327, 0.8428, 0.2269], ["O", "1a", 0.5525, 0.5476, 0.9077], ["O", "1a", 0.5705, 0.5284, 0.2854], ["O", "1a", 0.5758, 0.0382, 0.5413], ["O", "1a", 0.5781, 0.1512, 0.9104], ["O", "1a", 0.6264, 0.206, 0.2311], ["O", "1a", 0.6399, 0.7296, 0.5943], ["O", "1a", 0.6611, 0.2072, 0.7265], ["O", "1a", 0.6992, 0.8901, 0.8006], ["O", "1a", 0.7029, 0.8932, 0.0439], ["O", "1a", 0.7575, 0.5686, 0.4668], ["O", "1a", 0.8179, 0.2875, 0.0458], ["O", "1a", 0.8465, 0.7797, 0.2976], ["O", "1a", 0.8778, 0.4558, 0.8616], ["O", "1a", 0.899, 0.0941, 0.2399], ["O", "1a", 0.8967, 0.0908, 0.5996], ["O", "1a", 0.9534, 0.7849, 0.9105]], "relaxed_in": "r²SCAN", "starting_structure": "a calculated one from the Materials Project"}, "values": {"filled_shells": {"Bi 6s": {"electrons_per_atom": 1.7, "centre_eV": -8.79, "lower_mark_eV": -10.7, "upper_mark_eV": -1.6}, "Bi 6p": {"electrons_per_atom": 1.4, "centre_eV": -3.93, "lower_mark_eV": -5.6, "upper_mark_eV": -1.7}, "O 2p": {"electrons_per_atom": 5.0, "centre_eV": -2.95, "lower_mark_eV": -6.1, "upper_mark_eV": -1.2}}, "shares_within_0.3_eV_of_the_valence_band_top_percent": {"O 2p": 68, "Bi 6s": 24, "Bi 6p": 5, "the rest": 3}, "shares_within_0.3_eV_of_the_conduction_band_bottom_percent": {"O 2p": 65, "Bi 6s": 22, "Bi 6p": 9, "the rest": 4}, "shares_of_the_highest_filled_state_percent": {"O 2p": 68, "Bi 6s": 24, "Bi 6p": 5, "the rest": 3}, "shares_of_the_lowest_empty_state_percent": {"O 2p": 64, "Bi 6s": 22, "Bi 6p": 9, "the rest": 4}, "other_spins_edge_below_the_valence_band_top_eV": 0.56, "other_spins_edge_above_the_conduction_band_bottom_eV": 1.34, "top_and_bottom_have_opposite_spins": true}, "ground_state": {"method": "r²SCAN", "program": "our DFT code", "energy_above_hull_meV_per_atom": 29, "magnetic_order": "ferromagnetic", "kind_of_order_is_decided_in_this_method": false}, "notes_on_the_results": {"notes": ["The remaining notes are on the crystal's structure and ground state.", "The magnetic order is undecided, since the lowest states are too close to rank with confidence.", "Where a spin is spread over several atoms, as here, the gap in r²SCAN was typically about half of HSE06's in our tests."]}, "run_times": {"this_property": ["Our DFT code, r²SCAN single point with density of states (63 atoms, 48 k-points, 196-point k-mesh for the density of states, spin-polarised): 55 min on 16 vCPUs (AMD EPYC)."]}}